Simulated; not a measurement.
{"formula": "Mg30NiFeO32", "space_group": "P4/mmm", "property": "orbital make-up of the electronic states", "method": {"name": "r²SCAN+U (U = 2.4 eV on Ni and 2.5 eV on Fe), with Löwdin's projections of the states", "program": "our DFT code", "known_error": "In our tests on eleven compounds of Cr to Ni, VASP's U, which acts on other orbitals than our DFT code's, gave the d states 1 to 9 points more of the valence edge, in one made the lowest empty state another band's, and moved the d states' centre up by up to 0.4 eV and the anion's p down by up to 0.6 in the five where those were compared, while another choice of orbitals often changes a share by 10 to 60% of itself."}, "notes": ["Our DFT code projects the states on free atoms' orbitals, made orthogonal by Löwdin's method, and our own script averages over energy, so counts and shares are approximate.", "A shell's centre is the mean energy of the middle 80% of its filled states, over all its element's atoms, and its marks are the means around their 10% and 90% points. Its count includes its share of the bonds, so a formally empty shell has one too.", "What a shell has below the lowest energy that is counted, as in the 2s bands of N, O and F, is left out, so its count can be short.", "Energies are from the valence-band top, and states are counted down to −12 eV. A shell may have gaps between its marks, so its centre is a mean and needn't be a level. Weight in a distant band can pull a mark far out, and the centre too.", "The U lowers the filled states of the shell that it acts on and raises the empty ones, so these figures depend on its size.", "The shares of the highest filled and the lowest empty state are means over any states that are degenerate with them. Those within 0.3 eV can differ, since a flatter band nearby can outweigh that state.", "The rest of the states lies in shells that aren't named, such as most elements' outer s, or in no orbital, as between the atoms. Most metals' empty p shells aren't projected on, so their neighbours' counts and shares take in part of that weight.", "The remaining notes are on the crystal's structure and ground state.", "In our tests on oxides, the gap in r²SCAN with a U missed measured ones by 0.5 eV on average, and was about as often too wide as too narrow.", "r²SCAN+U can choose the wrong magnetic order, or give one to a crystal that really has none."], "caution": "The crystal's structure or ground state is in some doubt; see the notes after the results.", "structure": {"cell": {"a": 8.425, "c": 8.401}, "sites": [["Mg", "1a", 0, 0, 0], ["Mg", "1c", 0.5, 0.5, 0], ["Mg", "2e", 0, 0.5, 0.5], ["Mg", "2f", 0, 0.5, 0], ["Mg", "4j", 0.2499, 0.2499, 0], ["Mg", "4k", 0.2497, 0.2497, 0.5], ["Mg", "8s", 0.2493, 0, 0.2508], ["Mg", "8t", 0.2485, 0.5, 0.2502], ["Ni", "1b", 0, 0, 0.5], ["Fe", "1d", 0.5, 0.5, 0.5], ["O", "2g", 0, 0, 0.2484], ["O", "2h", 0.5, 0.5, 0.2498], ["O", "4i", 0, 0.5, 0.2491], ["O", "4l", 0.2498, 0, 0], ["O", "4m", 0.2504, 0, 0.5], ["O", "4n", 0.2504, 0.5, 0], ["O", "4o", 0.2432, 0.5, 0.5], ["O", "8r", 0.2501, 0.2501, 0.2502]], "relaxed_in": "r²SCAN+U (U = 2.4 eV on Ni and 2.5 eV on Fe)", "starting_structure": "a calculated one from the Materials Project"}, "values": {"filled_shells": {"Ni 3d": {"electrons_per_atom": 8.2, "centre_eV": -3.98, "lower_mark_eV": -6.4, "upper_mark_eV": -2.1}, "Fe 3d": {"electrons_per_atom": 6.2, "centre_eV": -3.37, "lower_mark_eV": -6.2, "upper_mark_eV": -0.3}, "O 2p": {"electrons_per_atom": 5.5, "centre_eV": -3.84, "lower_mark_eV": -5.8, "upper_mark_eV": -2.5}}, "shares_within_0.3_eV_of_the_valence_band_top_percent": {"Fe 3d": 86, "O 2p": 12, "the rest": 1}, "shares_within_0.3_eV_of_the_conduction_band_bottom_percent": {"Ni 3d": 83, "O 2p": 13, "the rest": 4}, "shares_of_the_highest_filled_state_percent": {"Fe 3d": 86, "O 2p": 13, "the rest": 1}, "shares_of_the_lowest_empty_state_percent": {"Ni 3d": 83, "O 2p": 12, "the rest": 5}, "other_spins_edge_below_the_valence_band_top_eV": 0.93, "other_spins_edge_above_the_conduction_band_bottom_eV": 0.58, "top_and_bottom_have_opposite_spins": true}, "ground_state": {"method": "r²SCAN+U", "program": "our DFT code", "energy_above_hull_meV_per_atom": 5, "magnetic_order": "ferrimagnetic", "kind_of_order_is_decided_in_this_method": false}, "notes_on_the_results": {"notes": ["The remaining notes are on the crystal's structure and ground state.", "The lowest calculated mixture of competing phases rests on the fitted energy of Ni, with which that metal's compounds are usually off by 0.1 eV for each of its atoms, and seldom by over 0.3. Alloys and other metal-rich compounds of Ni are left out in r²SCAN+U, and one of them might lower the mixture.", "The magnetic order is undecided, since the lowest states are too close to rank with confidence.", "The electrons with a U may settle in several states, and this is the lowest that a search found in this cell."]}, "run_times": {"this_property": ["Our DFT code, r²SCAN+U single point with density of states (64 atoms, 3×3×3 k-mesh, 7×7×7 k-mesh for the density of states, spin-polarised): 3.4 min on 16 vCPUs (Intel Xeon)."]}}